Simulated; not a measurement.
{"formula": "Cs4CuAgAs2", "space_group": "C2/m", "property": "band gap", "method": {"name": "HSE06, without phonons or spin–orbit coupling, but for the values that name the coupling", "program": "dft", "known_error": "In our tests on 80 compounds of Cu or Ag, HSE06 missed the measured gap by 0.35 eV on average, and was usually too narrow."}, "notes": ["Coordinates of k are in the reciprocal axes of the conventional cell."], "values": {"band_gap_eV": 1.62, "gap_type": "indirect", "valence_top_at": "Γ", "conduction_bottom_at": "zone-boundary point k = (0.5, 0.5, 0)", "least_direct_gap_eV": 1.72, "least_direct_gap_at": "Γ", "band_gap_with_spin_orbit_eV": 1.62}, "structure": {"cell": {"a": 7.855, "b": 11.091, "c": 6.358, "beta": 91.26}, "sites": [["Cs", "8j", 0.1497, 0.3306, 0.251], ["Cu", "2a", 0, 0, 0], ["Ag", "2c", 0, 0, 0.5], ["As", "4i", 0.2325, 0, 0.2322]], "relaxed_in": "r²SCAN+rVV10", "starting_structure": "a calculated one from the Open Quantum Materials Database"}, "ground_state": {"method": "r²SCAN+rVV10", "program": "dft", "energy_above_hull_meV_per_atom": 2, "band_gap_eV": 1.13, "magnetic_order": "none"}, "notes_on_the_results": {"notes": ["Spin–orbit coupling doesn't change the gap in r²SCAN on this structure, and so is taken not to change HSE06's."]}, "run_times": {"this_property": ["HSE06 single point with band energies (8 atoms, 64 k-points, bands at 1 k-point): 18 s on 16 vCPUs (AMD EPYC).", "r²SCAN single point, 2 runs (8 atoms): 4 s (36 k-points) and 9 s (144 k-points) on 4 vCPUs (AMD EPYC).", "r²SCAN single point with band energies, 2 runs (8 atoms, 36 k-points): 8 s (bands at 27 k-points) and 14 s (bands at 79 k-points) on 4 vCPUs (AMD EPYC).", "r²SCAN+SOC single point with band energies (8 atoms, 36 k-points, with a search for the band edges over many further k-points): 8 s on 16 vCPUs (AMD EPYC).", "Together these used 9.3 vCPU-minutes.", "Of these, the runs added for a study of the band edges with spin–orbit coupling (methods run: r²SCAN, r²SCAN+SOC) used 4.5 vCPU-minutes.", "A calculation may also rest on runs that weren't added for it."]}}